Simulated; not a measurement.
{"formula": "FrPd2S3", "space_group": "R-3m", "property": "spin–orbit splittings at the band edges", "method": {"name": "r²SCAN with spin–orbit coupling", "program": "dft", "known_error": "In our tests on 11 semiconductors with no atom heavier than tellurium, r²SCAN's split-off energies were typically 5% under the measured ones (in Carrier and Wei, arXiv:cond-mat/0403409), while its gaps are usually too narrow, and its spin splittings have had only one test against measurement (Sakano et al., arXiv:1205.3005)."}, "notes": ["The bands, and so the gap, were made self-consistent with spin–orbit coupling, with no atom moved.", "The crystal has an inversion, which with time reversal keeps every level twofold, so no band's spins are split.", "Coordinates of k are in the reciprocal axes of the conventional cell.", "The remaining notes are on the crystal's structure and ground state.", "Nearly all the compounds of Fr from which the hull is built are copies of like elements' compounds, so a missing competing phase is likelier than usual.", "The gap in r²SCAN+rVV10 is typically 20 to 30% too narrow, by our tests."], "values": {"r²SCAN_gap_without_the_coupling_eV": 1.19, "r²SCAN_gap_with_the_coupling_eV": 1.12, "valence_top_at": "Γ", "conduction_bottom_at": "zone-boundary point k = (0, 0.5, 1)", "valence_spin_splitting_meV": 0, "valence_spin_splitting_coefficient_α_eV_Å": 0, "conduction_spin_splitting_meV": 0, "conduction_spin_splitting_coefficient_α_eV_Å": 0}, "structure": {"cell": {"a": 6.993, "c": 21.618}, "sites": [["Fr", "6c", 0, 0, 0.1956], ["Pd", "3a", 0, 0, 0], ["Pd", "9e", 0.5, 0, 0], ["S", "18h", 0.1631, 0.8369, 0.6101]], "relaxed_in": "r²SCAN+rVV10", "starting_structure": "a guess, made by putting other elements into another crystal's structure, with its cell estimated from like compounds, by learned potentials and a fit to DFT's volumes"}, "ground_state": {"method": "r²SCAN+rVV10", "program": "dft", "energy_above_hull_meV_per_atom": 4, "magnetic_order": "none"}, "notes_on_the_results": {"notes": ["Without the coupling, neither edge is a threefold level that lies clear of the other bands, so no split-off energy is given."]}, "run_times": {"this_property": ["r²SCAN single point, 2 runs (12 atoms): 17 s (50 k-points) and 35 s (162 k-points) on 4 vCPUs (Intel Xeon).", "r²SCAN single point with band energies, 3 runs (12 atoms, 50 k-points): from 31 s (bands at 15 k-points) to 42 s (bands at 41 k-points) on 4 vCPUs (Intel Xeon), summing to 1.8 min.", "r²SCAN+SOC single point with band energies (12 atoms, 50 k-points, with a search for the band edges over many further k-points): 4.2 min on 16 vCPUs (Intel Xeon).", "Together these used 79 vCPU-minutes."]}}